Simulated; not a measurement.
{"formula": "K3YSb2Te6", "space_group": "C2/m", "property": "effective masses", "method": {"name": "r²SCAN+rVV10 without spin–orbit coupling or phonons, as the bare bands' conductivity masses, averaged over each edge's carriers at 300 K", "program": "The DFT code and BoltzTraP2 26.3.1", "known_error": "In our tests against HSE06 with spin–orbit coupling, r²SCAN's mean masses were 8% off for the electrons of 12 semiconductors and 13% off for the holes of nine, which were mostly too light."}, "notes": ["A carrier's mass is the harmonic mean over directions.", "The distance to the next band is the least at one k-point, among the states within 0.1 eV of the edge.", "Spin–orbit coupling on its heavy atoms can change the masses markedly.", "Coordinates of k are in the reciprocal axes of the conventional cell.", "The remaining notes are on the crystal's structure and ground state.", "The gap in r²SCAN+rVV10 is typically 20 to 30% too narrow, by our tests.", "With spin–orbit coupling a gap in r²SCAN+rVV10 is usually too narrow, so it needn't be nearer the real one than the gap without."], "values": {"electron_mass_mₑ": 0.46, "electron_masses_by_direction_mₑ": {"along b": 0.3, "along a": 0.32, "normal to the ab plane": 5.4}, "electron_density_of_states_mass_mₑ": 0.85, "effective_density_of_conduction_states_at_300_K_per_cm3": 2e+19, "conduction_bottom_at": "zone-boundary point k = (0, 0, 0.5)", "distance_to_the_next_conduction_band_eV": 0.33, "hole_mass_mₑ": 0.64, "hole_masses_by_direction_mₑ": {"along a": 0.43, "along b": 0.43, "normal to the ab plane": 22}, "hole_density_of_states_mass_mₑ": 3.7, "effective_density_of_valence_states_at_300_K_per_cm3": 1.8e+20, "valence_top_at": "zone-boundary point k = (0, 1, 0)", "distance_to_the_next_valence_band_eV": 0.18}, "structure": {"cell": {"a": 7.745, "b": 13.414, "c": 8.512, "beta": 107.65}, "sites": [["K", "2a", 0, 0, 0], ["K", "4g", 0, 0.3326, 0], ["Y", "2d", 0, 0.5, 0.5], ["Sb", "4h", 0, 0.1667, 0.5], ["Te", "4i", 0.2354, 0, 0.7096], ["Te", "8j", 0.237, 0.3327, 0.7091]], "relaxed_in": "r²SCAN+rVV10", "starting_structure": "a calculated one from the Alexandria database"}, "ground_state": {"method": "r²SCAN+rVV10", "program": "dft", "energy_above_hull_meV_per_atom": 2, "magnetic_order": "none"}, "run_times": {"this_property": ["r²SCAN+rVV10 single point with band energies, 6 runs (12 atoms, 3×3×3 k-mesh): from 6 s (bands at 46 k-points) to 37 s (bands at 320 k-points) on 16 vCPUs, summing to 2.1 min.", "r²SCAN+rVV10 single point with band energies (12 atoms, 3×3×3 k-mesh, bands at 1 k-point): 14 s on 4 vCPUs (Intel Xeon).", "BoltzTraP2, band interpolation and Boltzmann transport (12 atoms, 5 bands, 730 irreducible k-points): 26 s on 4 vCPUs (Intel Xeon).", "Together these used 36 vCPU-minutes."]}}